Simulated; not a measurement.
{"step": "O–H → bare O + H on a nearby anion", "site": "a dangling bond on O, backed by two Al", "place": "1.2 Å into the amorphous Al₂O₃ from interface 1, monolayer MoS₂ under amorphous Al₂O₃", "stack": "amorphous Al₂O₃ on monolayer MoS₂", "series": ["the step X–H → bare X + H on a nearby anion (X is the site's own atom), at the dangling bonds in a stack of amorphous Al₂O₃ on monolayer MoS₂"], "model": "The clean cell has 210 atoms and is 12.7 × 11.0 Å in the plane. It repeats 6 Å of monolayer MoS₂ and 13 Å of amorphous Al₂O₃, with no vacuum. The periodic stack alternates unstrained monolayer MoS₂ with amorphous Al₂O₃, whose outermost O atoms are 11 Å apart, across van der Waals gaps. The oxide's faces have 2.9 hydroxyl groups per nm². The oxide was melted and quenched alone, between flat walls, on the learned potential NEP89, and then annealed on the learned potential PET-MAD, while a restraint kept the film from polarising along the normal. This one was chosen from 8 that r²SCAN+rVV10 relaxed, by their energies, gaps, built-in fields and odd coordinations. r²SCAN+rVV10 aged it by keeping whichever of 168 local disturbances lowered it, and relaxed its atoms and its period. It is one model of many possible local structures. The disorder of so small a cell leaves a built-in field of about 0.4 V/nm in the film, in HSE06, which shifts its levels with depth.", "method": "Plane-wave PAW DFT in our DFT code, with waves that fade out about a cutoff of 510 eV and end at 561, the one k-point (¼, ¼, ¼) and 0.01 eV of Gaussian smearing. A model of springs sketched routes for this step, with its possible partners and the sides from which they meet. A learned potential followed those, and proposed 3 routes. The meta-GGA r²SCAN took a single point at each one's top, and relaxed the ends of the lowest 1, with all atoms free in a fixed lattice. It ran a climbing-image nudged elastic band of five inner images on 1 of them. The screened hybrid HSE06 then relaxed that route's ends and band again. The values in the double range-separated hybrid HISS are single points on HSE06's structures. The values in the GGA RPBE are single points on r²SCAN's structures. In this stack r²SCAN has rVV10 and HSE06 has D3(BJ), and the others have no dispersion. The periodic images of each stage's fitted dipole are removed by this study's own model of layered dielectrics. In the model that corrects for periodic images, the sheet has its bulk crystal's permittivities over one layer's spacing, and a further 0.6 Å of vacuum, with smoothed edges, parts it from the insulator on each side. That width was fitted to the far atoms' potentials in 58 charged states of such stacks with glasses, and in five with h-BN. Every functional's start, top and end were solved with a search for lower electronic states. This is one step at one site of one model, and another mechanism can be lower. The energies have no vibrations, tunnelling or temperature.", "known_errors": "Against 10 measured activation energies of H₂'s reaction with dangling bonds and of the H's loss, with zero-point terms, HSE06 was 0.35 eV off on average (16% of their size). That missed our marks, but beat predicting no change between like cases. The others' mean misses were: HISS 0.36 eV (17%), r²SCAN 0.39 eV (18%). At the Si and Ge of a channel, its barriers counted from H₂ in the gas were on average 0.33 eV too low (21%), and its energies to free an H atom 0.48 eV too high (18%). Some of the measured barriers count from H₂ dissolved in the oxide, which could move that first error by 0.1 eV (6%) either way. Those are all in Si, SiGe, SiC or SiO₂, and no other material's, passivant's or step's energy was checked. In 162 cases drawn at random, a wider search from another seed found a top over 0.1 eV lower in r²SCAN for 11, by up to 1.05 eV (65% of its barrier). In 124 cases, VASP's r²SCAN barrier on the same structures differed by 0.01 eV on average (0.9%).", "notes": ["In HSE06 and r²SCAN the end lies under 0.03 eV below the top, and so is hardly a minimum."], "conventions": "The reaction energy is the end's less the start's. Each is this route's own local minimum, with the reactants or the products side by side, and their lowest form can lie well under it. Atoms keep their numbers in the clean stack, but for added ones and the site's own H, which follow those, and z runs across the layers. Each near atom is given in one periodic image, so a bond may cross the cell's edge. An IAO charge is an atom's charge in our DFT code's intrinsic atomic orbitals.", "bonds_in_HSE06": {"broken": ["O191–H211"], "formed": ["O121–H211"]}, "barrier_eV": {"HSE06": 0.13, "HISS": 0.17, "r²SCAN": 0.11, "RPBE": 0.1}, "reverse_barrier_eV": {"HSE06": 0.03, "HISS": 0.05, "r²SCAN": 0.02, "RPBE": 0.03}, "reaction_energy_eV": {"HSE06": 0.1, "HISS": 0.12, "r²SCAN": 0.09, "RPBE": 0.07}, "agreement_of_the_functionals": {"spread_of_the_barrier": "0.07 eV, or 54% of HSE06's barrier", "all_give_the_reaction_energy_one_sign": true}, "paths": {"HSE06": {"distance_along_it_angstrom": [0.0, 0.16, 0.36, 0.56, 0.68, 0.91, 1.09], "uncorrected_energy_eV": [0.0, 0.01, 0.06, 0.13, 0.12, 0.1, 0.1], "lengths_angstrom": {"O121–H211": [1.6, 1.55, 1.38, 1.16, 1.09, 1.03, 1.03], "O191–H211": [1.01, 1.02, 1.09, 1.28, 1.39, 1.54, 1.55]}}, "r²SCAN": {"distance_along_it_angstrom": [0.0, 0.12, 0.25, 0.41, 0.57, 0.79, 0.94], "uncorrected_energy_eV": [0.0, 0.0, 0.02, 0.07, 0.11, 0.09, 0.09], "lengths_angstrom": {"O121–H211": [1.6, 1.56, 1.48, 1.31, 1.17, 1.06, 1.05], "O191–H211": [1.02, 1.03, 1.05, 1.14, 1.29, 1.49, 1.53]}}}, "hydrogen's_vibrations_in_r²SCAN": {"moving_atoms_with_all_others_held": ["H211"], "harmonic_modes_per_cm": {"start": [944, 1286, 2638], "top": [429, 1255, 1511], "end": [1043, 1326, 2206]}, "note": "The top's unstable mode needs atoms that are held here, so it isn't among these, and the top's zero-point term keeps a mode too many.", "zero_point_energy_to_add_eV": {"barrier": {"H": -0.104, "D": -0.073}, "reverse_barrier": {"H": -0.086, "D": -0.061}, "reaction_energy": {"H": -0.018, "D": -0.013}}}, "electrons_in_HSE06": {"gap of monolayer MoS₂, eV": 2.12, "start": {"iao_charges": {"H211": 0.39, "O191": -0.82, "O121": -0.94}}, "top": {"iao_charges": {"H211": 0.37, "O191": -0.9, "O121": -0.85}}, "end": {"iao_charges": {"H211": 0.39, "O191": -0.95, "O121": -0.8}}}, "ends_in_HSE06": {"start": [{"atom": "H211", "bonds_angstrom": {"O191": 1.013}}, {"atom": "O191", "bonds_angstrom": {"H211": 1.013, "Al102": 1.808, "Al105": 1.821}, "bond_angles_degrees": [105.2, 106.2, 106.6]}, {"atom": "O121", "bonds_angstrom": {"Al97": 1.75, "Al51": 1.766}, "bond_angles_degrees": [117.6]}], "end": [{"atom": "H211", "bonds_angstrom": {"O121": 1.031}}, {"atom": "O191", "bonds_angstrom": {"Al102": 1.743, "Al105": 1.757}, "bond_angles_degrees": [109.3]}, {"atom": "O121", "bonds_angstrom": {"H211": 1.031, "Al97": 1.816, "Al51": 1.839}, "bond_angles_degrees": [106.7, 116.9, 120.4]}]}, "near_atoms_in_HSE06_angstrom": {"start": {"H211": [-0.33, 0.08, -0.19], "O121": [1.18, -0.2, 0.27], "O191": [-1.29, 0.39, -0.15], "Al51": [1.7, 1.37, 0.89], "Al102": [-1.34, 1.81, 0.96], "Al105": [-2.2, -0.93, 0.72], "Al97": [1.62, -1.62, 1.18], "O109": [0.31, 2.55, 0.6], "O193": [-1.27, -2.33, -0.05], "O183": [-1.19, -1.14, 2.16], "S7": [0.06, -0.53, -2.89], "H206": [-1.57, -2.6, -0.92], "O178": [-0.91, 1.52, 2.65], "O125": [1.72, 1.15, 2.68], "O137": [-3.04, 0.52, 1.69], "O163": [1.01, -3.33, 0.91], "O190": [1.32, -1.7, 2.99], "O126": [3.29, -1.16, 1.61], "O158": [3.09, 2.33, 0.49], "O124": [-2.47, 3.1, 0.55], "O168": [-3.88, -1.6, 0.32]}, "top, those over 0.1 Å from the start": {"H211": [0.0, 0.0, 0.0]}, "end, those over 0.1 Å from the start": {"H211": [0.19, -0.09, -0.01], "Al102": [-1.28, 1.8, 0.87], "H206": [-1.44, -2.61, -0.95], "O137": [-3.15, 0.47, 1.72], "O163": [1.11, -3.35, 0.89]}}, "run_times": ["r²SCAN relaxation in our DFT code (210 atoms): 71 s on 16 vCPUs (AMD EPYC).", "r²SCAN single point with a search for lower states in our DFT code, 4 runs (210 atoms): 210 to 897 s each on 16 vCPUs (AMD EPYC, Intel Xeon).", "sketches of the reaction's routes from a model of springs: 5 s on 2 vCPUs (AMD EPYC).", "searches for saddles and their ends with a learned potential, and not DFT (210 atoms): 13 s on one shared H100.", "r²SCAN single point in our DFT code, 3 runs (210 atoms): 34 to 40 s each on 16 vCPUs (Intel Xeon, Intel Xeon 6975P-C).", "r²SCAN relaxation of a reaction's end in our DFT code, 2 runs (210 atoms): 129 to 142 s each on 16 vCPUs (AMD EPYC 9755).", "r²SCAN elastic band in our DFT code (210 atoms): 655 s on 16 vCPUs (Intel Xeon 6975P-C).", "HSE06 relaxation in our DFT code (210 atoms): 489 s on 16 vCPUs (AMD EPYC).", "HSE06 single point with a search for lower states in our DFT code (210 atoms): 40 s on one H200.", "HSE06 relaxation of a reaction's end in our DFT code, 2 runs (210 atoms): 542 to 551 s each on 16 vCPUs (AMD EPYC, Intel Xeon).", "HSE06 elastic band in our DFT code (210 atoms): 67 s on one H100.", "HSE06 single point with a search for lower states in our DFT code, 3 runs (210 atoms): 34 to 35 s each on one H100.", "HISS single point with a search for lower states in our DFT code, 3 runs (210 atoms): 56 to 57 s each on one H100.", "HISS single point with a search for lower states in our DFT code (210 atoms): 93 s on one H200.", "RPBE single point with a search for lower states in our DFT code, 4 runs (210 atoms): 64 to 200 s each on 16 vCPUs (AMD EPYC, Intel Xeon).", "r²SCAN displacements of hydrogen in our DFT code, 3 runs (210 atoms): 140 to 335 s each on 16 vCPUs (Intel Xeon, Intel Xeon 6975P-C)."]}